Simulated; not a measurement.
{"formula": "Mg3In4Sn2", "space_group": "C2/c", "property": "orbital make-up of the electronic states", "method": {"name": "r²SCAN, with Löwdin's projections of the states", "program": "our DFT code", "known_error": "In our tests on 61 crystals, our DFT code and VASP agreed within 0.05 eV on a centre and 1 point on a share nine times in ten, but another choice of orbitals often changes a share by 10 to 60% of itself, and typically moves a centre by 0.1 eV, or by 0.3 for an early metal's d and 0.7 for a metal's p."}, "notes": ["Our DFT code projects the states on free atoms' orbitals, made orthogonal by Löwdin's method, and our own script averages over energy, so counts and shares are approximate.", "A shell's centre is the mean energy of the middle 80% of its filled states, over all its element's atoms, and its marks are the means around their 10% and 90% points. Its count includes its share of the bonds, so a formally empty shell has one too.", "Energies are from the Fermi level, and states are counted down to −17 eV. A shell may have gaps between its marks, so its centre is a mean and needn't be a level. Weight in a distant band can pull a mark far out, and the centre too.", "Densities of states are of both spins, and are converged to about 5%, except beside narrow peaks and in dips. Those at the Fermi level are averaged over about 0.1 eV, so beside a steep edge they take in its tail.", "The rest of the states lies in shells that aren't named, such as most elements' outer s, or in no orbital, as between the atoms. Most metals' empty p shells aren't projected on, so their neighbours' counts and shares take in part of that weight.", "These states are calculated without spin–orbit coupling, which would split In 5p and Sn 5p.", "The remaining notes are on the crystal's structure and ground state.", "r²SCAN puts grey tin, the reference for Sn, about 0.1 eV per atom too far below white tin, the metal (against the real difference in Mehl et al., arXiv:2010.07168). So a metal's formation energy can be about 0.1 eV too high for each Sn atom, as our fit to measured intermetallics also finds, with a wide scatter. That changes its energy above the hull only where elemental Sn is a competing phase."], "values": {"filled_shells": {"In 5s": {"electrons_per_atom": 1.4, "centre_eV": -5.02, "lower_mark_eV": -8.6, "upper_mark_eV": -1.1}, "In 5p": {"electrons_per_atom": 2.3, "centre_eV": -3.33, "lower_mark_eV": -7.8, "upper_mark_eV": -0.6}, "Sn 5s": {"electrons_per_atom": 1.6, "centre_eV": -6.84, "lower_mark_eV": -9.6, "upper_mark_eV": -1.8}, "Sn 5p": {"electrons_per_atom": 2.9, "centre_eV": -3.0, "lower_mark_eV": -6.8, "upper_mark_eV": -0.6}}, "states_at_the_fermi_level_per_eV_per_atom": 0.38, "mean_states_per_eV_per_atom_in_ranges_from_the_fermi_level": {"−1.5 to 0 eV": 0.41, "−0.3 to 0 eV": 0.4, "0 to 0.3 eV": 0.39, "0 to 1.5 eV": 0.43}, "shares_at_the_fermi_level_percent": {"In 5p": 41, "Sn 5p": 25, "In 5s": 14, "Sn 5s": 5, "the rest": 15}, "states_at_the_fermi_level_per_eV_per_atom_of_its_element": {"In 5s": 0.12, "In 5p": 0.35, "Sn 5s": 0.083, "Sn 5p": 0.43}}, "structure": {"cell": {"a": 14.72, "b": 10.892, "c": 5.608, "beta": 102.25}, "sites": [["Mg", "4e", 0, 0.125, 0.25], ["Mg", "8f", 0.1689, 0.3756, 0.0821], ["In", "8f", 0.0525, 0.3754, 0.5261], ["In", "8f", 0.1095, 0.1262, 0.7984], ["Sn", "8f", 0.2227, 0.1252, 0.359]], "relaxed_in": "r²SCAN", "starting_structure": "a calculated one from the Alexandria database"}, "ground_state": {"method": "r²SCAN", "program": "our DFT code", "energy_above_hull_meV_per_atom": 88, "magnetic_order": "none"}, "notes_on_the_results": {"notes": ["Within 1.5 eV of the Fermi level the density of states, per eV and atom and averaged over about 0.1 eV, is highest (0.51) at +1.20 eV. Within 1.5 eV of the Fermi level it is lowest (0.37) at +0.40 eV."]}, "run_times": {"this_property": ["Our DFT code, r²SCAN single point with density of states (18 atoms, 112 k-points, 768-point k-mesh for the density of states): 2.2 min on 16 vCPUs (Intel Xeon)."]}}